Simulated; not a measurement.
{"step": "CHCO* → CHC* + O*", "face": "Mo(110)", "about": "Part of a network of reactions for the thermal atomic layer deposition of Mo on itself. The slab was cut from the crystal at rev-vdW-DF2's lattice (a = 3.149 Å), and is 6.7 Å thick, with its lowest 50% of atoms held. In rev-vdW-DF2's tests of this slab with Cl, CO and an adatom, a finer k-mesh than the energies' moved an energy of adsorption by up to 0.03 eV (1.5%), a wider cell (where the site was the same) by 0.02 eV (0.8%), and more held layers by 0.02 eV (0.9%), where the percentages are of those energies' mean size. ", "method": "Plane-wave PAW DFT in our DFT code. rev-vdW-DF2 made the structures and vibrations, from starts that learned potentials proposed, and r²SCAN+rVV10, optB88-vdW and RPBE are single points on those structures. optB88-vdW is close kin to rev-vdW-DF2, so their agreement shows little, and RPBE has no dispersion, so it binds large fragments too weakly. A star marks what is adsorbed. Each fragment is alone in its cell on a clean face, where a film that grows is crowded and rough. Energies are electronic, with no zero-point energy unless they say so. The slab is Mo64, with its lowest 32 atoms held, in a cell of 1.12 nm² by 22.5 Å, with a dipole correction. Its k-mesh is 2×2 shifted for structures and 3×3 for energies, which are extrapolated from a Gaussian smearing of 0.2 eV. Each energy had a search for lower electronic states. rev-vdW-DF2's also tested for a magnet, and the other methods have spin only where it found one. Wavenumbers are with the slab held still, so by the reduced mass the stretch of a bond to one of its atoms is too low, by up to about half where that atom is much the lighter. Reactants and products are each at their lowest found, and apart, from runs that aren't among those timed here. Atoms count as bonded within 1.22 times the sum of their covalent radii plus 0.1 Å, and hollows of different stacking aren't told apart.", "search": "The learned potential PET-MAD began 18 scans and 40 guesses with the bonds half made, and refined the lowest, which it also tried at 24 other places. Another learned potential climbed from 32 copies of the lowest tops. DFT tried 2 of the lowest paths, and a lower one may exist. Moves between sites and conformers are taken to be faster than the step. One calculator jumped between all these structures, which is the likely cause of any warning on its trajectory's energy.", "known_errors": ["Against 15 barriers of small molecules on Ru, Rh, Ir and NiAl, derived from measurements (three are those of functionals that match molecular beams, one of them RPBE), the mean absolute error was 0.41 eV (46% of the mean size) in rev-vdW-DF2, 0.50 (55%) in r²SCAN+rVV10, 0.35 (39%) in optB88-vdW and 0.16 (18%) in RPBE. On average rev-vdW-DF2 put the 7 from the gas 0.56 eV (77%) too low, the 5 splittings on the surface 0.29 eV (31%) too low and the 3 recombinations 0.28 eV (22%) too high. In rev-vdW-DF2, 29 differences between them of over 0.2 eV (0.87 on average) were 58% off, and 86% had the right sign. So rev-vdW-DF2 missed our pass mark (0.2 eV and 25%, with differences under 50% off and 85% right in sign). RPBE met it. Trends between faces are barely tested. No measured case had a halogen, a precursor or a large ligand, or was on Mo or a silicide.", "A random 162 steps were searched again on PET-MAD alone, about three times as hard and from another seed. In rev-vdW-DF2 its top was over 0.1 eV lower (about 14% of a typical barrier) in 24, and that much higher in 11. Only 10 of the lower ones were converged saddles that lead to the products, and those were at most 0.5 eV lower.", "As a test of the program alone, VASP made r²SCAN+rVV10 single points on the same structures for 1099 steps of smaller fragments without spin. Its barriers differed from our DFT code's by a mean 0.004 eV (0.6% of their mean size), and by at most 0.03."], "outcome": "The top is a saddle that was converged on DFT's forces, with a negative curvature along its mode. DFT relaxations from its two sides gave the structures before and after it. Those could stop at 0.05 eV/Å, so either may be a shelf and no true minimum.", "top_above_the_reactants_eV": {"rev-vdW-DF2": 0.73, "r²SCAN+rVV10": 0.73, "optB88-vdW": 0.73, "RPBE": 0.9, "range": "0.17 eV, 22% of their mean size (0.00 eV without RPBE)"}, "reaction_energy_eV": {"rev-vdW-DF2": -1.95, "r²SCAN+rVV10": -2.12, "optB88-vdW": -1.99, "RPBE": -1.78, "range": "0.34 eV, 17% of their mean size (0.17 eV without RPBE)", "signs": "agree"}, "rates": {"about": "By transition-state theory, at kT/h over the highest in free energy of the top and the two sides, with no tunnelling, diffusion or count of equivalent paths. Where two fragments meet, a constant is per site, and is to be multiplied by both coverages. The adsorbate's atoms vibrate harmonically on a rigid slab, with imaginary modes and those under 50 cm⁻¹ raised to that, which understates the entropy of what is loosely bound.", "°C": [200, 300, 400], "forward": {"rev-vdW-DF2_zero_point_change_to_the_top_eV": -0.06, "rev-vdW-DF2_prefactor_over_the_top_at_300_°C_per_s": "6.9e+12", "log10_rate_constant_per_s": {"rev-vdW-DF2": [5.7, 7.0, 7.9], "r²SCAN+rVV10": [5.7, 7.0, 7.9], "optB88-vdW": [5.7, 7.0, 7.9], "RPBE": [3.9, 5.5, 6.6], "range": [1.8, 1.5, 1.3], "range_without_RPBE": [0.0, 0.0, 0.0]}}, "backward": {"rev-vdW-DF2_zero_point_change_to_the_top_eV": -0.04, "rev-vdW-DF2_prefactor_over_the_top_at_300_°C_per_s": "1.6e+13", "log10_rate_constant_per_s": {"rev-vdW-DF2": [-14.9, -10.0, -6.5], "r²SCAN+rVV10": [-16.7, -11.5, -7.8], "optB88-vdW": [-15.4, -10.3, -6.8], "RPBE": [-14.9, -9.9, -6.5], "range": [1.8, 1.6, 1.3], "range_without_RPBE": [1.8, 1.5, 1.3]}}}, "in_rev-vdW-DF2": {"apart": {"CHCO*": "C to 3 Mo (×2); O to 1 Mo", "CHC*": "C to 3 Mo (×2)", "O*": "O to 3 Mo"}, "along_the_path": {"before": {"eV_against_the_top_on_the_structures_mesh": -0.74, "parting_C3–O4_Å": 1.29, "bonded": "C to 3 Mo (×2); O to 1 Mo"}, "top": {"eV_against_the_top_on_the_structures_mesh": 0.0, "parting_C3–O4_Å": 1.57, "bonded": "C to 3 Mo (×2); O to 3 Mo"}, "after": {"eV_against_the_top_on_the_structures_mesh": -1.46, "parting_C3–O4_Å": 2.44, "bonded": "C to 3 Mo (×2); O to 3 Mo"}}, "at_the_top": {"bonds_to_the_slab_Å": {"C1–Mo(s)": [2.22, 2.27, 2.32], "C3–Mo(s)": [2.07, 2.15, 2.31], "O4–Mo(s)": [2.13, 2.24, 2.37]}, "own_bonds_Å": {"C1–H2": 1.1, "C1–C3": 1.43, "C3–O4": 1.57}, "bader_charge_e": -1.77, "bader_charges_e": {"C1": -0.59, "H2": 0.07, "C3": -0.34, "O4": -0.92}, "work_function_eV": {"clean": 4.84, "with_it": 4.77}, "d_band_centre_of_the_bonded_atoms_when_clean_eV": -0.21, "largest_move_of_a_slab_atom_Å": 0.17, "wavenumbers_cm-1": "386i 140 286 300 439 442 480 524 700 944 1151 2961", "structure_Å": "C1 0.00 0.00 1.57; H2 -0.30 0.34 2.58; C3 1.21 -0.72 1.37; O4 2.57 0.05 1.54; Mo(s) -0.41 -1.72 0.08; Mo(s) -1.37 0.86 0.05; Mo(s) 1.37 0.98 0.05; Mo(s) 2.41 -1.83 0.10; Mo(s) 4.12 0.77 0.08"}}, "run_times": ["a search for a fragment's poses with the learned potential PET-MAD (68 atoms): 122 s on 16 vCPUs (AMD EPYC).", "a search for a step's saddles with the learned potential PET-MAD (68 atoms): 415 s on 16 vCPUs (AMD EPYC).", "rev-vdW-DF2 search for a saddle and its ends in our DFT code, with the learned potential PET-MAD choosing the steps (68 atoms): 581 s on 16 vCPUs (AMD EPYC).", "rev-vdW-DF2 relaxation of a slab in our DFT code (64 atoms): 29 s on 16 vCPUs (AMD EPYC).", "rev-vdW-DF2 single point on a slab in our DFT code, with a search for lower electronic states, 3 runs (64 to 68 atoms): 19 to 312 s each on 16 vCPUs (AMD EPYC).", "r²SCAN+rVV10 single point on a slab in our DFT code, with a search for lower electronic states, 2 runs (64 to 68 atoms): 103 to 123 s each on 16 vCPUs (AMD EPYC).", "optB88-vdW single point on a slab in our DFT code, with a search for lower electronic states, 2 runs (64 to 68 atoms): 37 to 48 s each on 16 vCPUs (AMD EPYC).", "RPBE single point on a slab in our DFT code, with a search for lower electronic states, 2 runs (64 to 68 atoms): 32 to 35 s each on 16 vCPUs (AMD EPYC).", "searches for saddles and their ends with a learned potential, and not DFT (68 atoms): 15 s on one shared H100.", "rev-vdW-DF2 force constants of an adsorbate by finite differences in our DFT code (68 atoms): 289 s on 16 vCPUs (AMD EPYC)."]}